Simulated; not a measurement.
{"formula": "Ca2CoRuO6", "space_group": "P-1", "property": "a calculation that gave no result", "of": {"calculation": "magnetocrystalline anisotropy", "settings": {"functional": "r2SCAN", "self-consistent": false}}, "method": {"name": "magnetocrystalline anisotropy, for the crystal as relaxed in r²SCAN+U (U = 2.3 eV on Co)", "program": "dft"}, "notes": ["The remaining notes are on the crystal's structure and ground state.", "The crystal's structure is within 0.1 Å of space group C2/m.", "r²SCAN+U can choose the wrong magnetic order, or give one to a crystal that really has none."], "caution": "The crystal's structure or ground state is in some doubt; see the notes after the results.", "structure": {"cell": {"a": 5.338, "b": 5.328, "c": 5.35, "alpha": 119.98, "beta": 89.46, "gamma": 119.9}, "sites": [["Ca", "2i", 0.2606, 0.5111, 0.7628], ["Co", "1a", 0, 0, 0], ["Ru", "1f", 0.5, 0, 0.5], ["O", "2i", 0.1597, 0.9134, 0.6614], ["O", "2i", 0.2963, 0.4975, 0.199], ["O", "2i", 0.3012, 0.0041, 0.2009]], "relaxed_in": "r²SCAN+U (U = 2.3 eV on Co)", "starting_structure": "a calculated one from the Alexandria database"}, "ground_state": {"method": "r²SCAN+U", "program": "dft", "energy_above_hull_meV_per_atom": 40, "magnetic_order": "antiferromagnetic"}, "notes_on_the_results": {"notes": ["The anisotropy is not settled, since second variation couldn't be solved, and self-consistent runs alone aren't made for an order of so low a symmetry. The finest k-mesh has 64 points, with a smearing of 0.05 eV.", "The remaining notes are on the crystal's structure and ground state.", "Another structure of this formula, one built by analogy with a form of Ca₂FeRuO₆, in space group P2_1/c, lies 19 meV per atom below the crystal.", "The crystal has moments on Ru, which has no U, and in our tests on such compounds the gap in r²SCAN+U was typically a third of HSE06's.", "The ground state leaves out spin–orbit coupling, which is strong on Ru, and can change or remove the moments, and with them the order and any gap."]}, "run_times": {"this_calculation": ["r²SCAN single point with force-theorem magnetic anisotropy, stopped by an error (20 atoms, 64 k-points, spin-polarised): 46 s on 16 vCPUs (AMD EPYC).", "r²SCAN single point (20 atoms, 64 k-points, spin-polarised): 36 s on 16 vCPUs (AMD EPYC).", "pymatgen, Ewald sums of magnetic dipoles: 2 s on 4 vCPUs (AMD EPYC).", "Together these used 22 vCPU-minutes."]}}